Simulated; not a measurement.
{"formula": "BaTb2S4", "space_group": "Pnma", "property": "point defect", "of": {"defect": "Ba vacancy"}, "method": {"name": "HSE06 supercell at one k-point, with the atoms held where r²SCAN+rVV10 left them after a search in PBEsol, and corrected for its size", "program": "VASP 6.6.1, with our DFT code for the band gap and the permittivities, and pydefect 0.10.1 for the correction"}, "notes": ["Charges from +2 to −2 were calculated, in a supercell of 84 atoms whose images lie 12.1 Å apart. There, at one mean-value k-point, away from Γ, VASP relaxed 36 defect structures with PBEsol, and then, with r²SCAN+rVV10, the best at each charge that the defect held. A relaxation stops, often at its first step in the second functional, once it is predicted to gain under 4 meV more in the first or 8 meV in the second, and that gain is counted. One that runs out of steps may have up to 50 meV left. The size correction (after Kumagai and Oba) uses a static permittivity of 13.7 to 15.5 by axis.", "At a charge of 0 or above, the vacancy's holes can bond the anions around it in many ways. So further starting structures brought those anions together, or moved one towards the empty site. The most promising new structures, if any, were also relaxed in r²SCAN+rVV10, and count where it finds them clearly lower. A still lower one isn't ruled out.", "Only the nearest neighbours are listed, so longer bonds may be left out.", "The remaining notes are on the crystal's structure and ground state.", "Tb is calculated as trivalent, with its 4f electrons held in the core, so their moment and levels are left out. Its PAW file is pslibrary's, regenerated with an added f projector that was set by agreement with VASP.", "The gap in r²SCAN+rVV10 is usually too narrow, but the 4f levels that are left out, above all Pr's and Tb's, can really lie inside a wide gap, and make the real one narrower still."], "caution": "Some of these results are doubtful; see the notes after them.", "values": {"host_band_gap_eV": 2.58, "stable_charges": [2, 0, -2], "transition_levels": [{"charges": "+2/0", "above_valence_band_eV": 0.42, "below_conduction_band_eV": 2.16}, {"charges": "0/-2", "above_valence_band_eV": 0.73, "below_conduction_band_eV": 1.85}]}, "structure": {"cell": {"a": 12.22, "b": 4.044, "c": 14.525}, "sites": [["Ba", "4c", 0.2432, 0.25, 0.1614], ["Tb", "4c", 0.0697, 0.25, 0.392], ["Tb", "4c", 0.0781, 0.25, 0.8979], ["S", "4c", 0.0808, 0.25, 0.5781], ["S", "4c", 0.2916, 0.25, 0.8345], ["S", "4c", 0.3737, 0.25, 0.5229], ["S", "4c", 0.4791, 0.25, 0.2827]], "relaxed_in": "r²SCAN+rVV10", "starting_structure": "a calculated one from the Materials Project"}, "ground_state": {"method": "r²SCAN+rVV10", "program": "our DFT code", "energy_above_hull_meV_per_atom": 0, "magnetic_order_without_4f_moments": "none"}, "notes_on_the_results": {"notes": ["VASP then ran HSE06 on five of the defect's structures and on the perfect cell, with the atoms held. Those are the states that were stable in r²SCAN or might become so, and the hybrid hasn't tested any other charge. The valence-band top is the perfect cell's highest level, moved by r²SCAN's step from its k-point to the true top, and the gap of 2.6 eV is HSE06's by our DFT code. The 4f electrons of Tb are held in the core, so any band edge, level or trapping that they would bring is left out.", "As the Fermi level rises through the gap, the defect's charge goes from +2 to 0, then −2. (+2/0) lies 0.42 eV above the valence-band top and 2.16 eV below the conduction-band bottom. It takes more than one electron at once (negative U), and there the charge +1 lies 0.92 eV higher. (0/−2) lies 0.73 eV above the valence-band top and 1.85 eV below the conduction-band bottom. It takes more than one electron at once (negative U), and there the charge −1 lies 0.50 eV higher.", "Counting from the valence-band top, the study from r²SCAN+rVV10's energies, in the same gap, has (+2/0) at 0.35 eV; (0/−2) at 0.60 eV.", "At a charge of −2, its 8 nearest S (at first 3.19 to 3.38 Å away) move about 0.1 Å outwards. At a charge of 0, one S atom nearby moves 1.3 Å towards the site, and then has 1 S at 2.11 Å. At a charge of +2, one S atom nearby moves 1.9 Å towards the site, and then has 2 S at 2.10 Å.", "HSE06 often makes so wide a gap too narrow, by a few tenths of an eV or, in the widest, by over 2 eV, so levels may lie further from one edge or both than is given, and one just inside the true gap may be missed."], "on_the_method": {"known_error": "This sort of defect wasn't checked systematically, but donors' levels deeper than 0.1 eV were 0.3 eV from measured ones on average, and anion vacancies' 0.5 eV."}}, "run_times": {"this_property": ["Our DFT code, r²SCAN single point (28 atoms, 12 k-points): 29 s on 4 vCPUs (Intel Xeon).", "Our DFT code, r²SCAN single point (28 atoms, 81 k-points): 12 s on 16 vCPUs (Intel Xeon).", "Our DFT code, r²SCAN single point with band energies (28 atoms, 12 k-points, bands at 45 k-points): 22 s on 16 vCPUs (Intel Xeon).", "Our DFT code, r²SCAN single point with band energies, 2 runs (28 atoms, bands at 4 k-points): 35 s (24 k-points) and 40 s (12 k-points) on 4 vCPUs (Intel Xeon).", "Our DFT code, HSE06 single point (28 atoms, 12 k-points): 2.6 min on 32 vCPUs (Intel Xeon).", "Our DFT code, r²SCAN DFPT Γ-point phonons, permittivity and Born charges with their ground state (28 atoms, 24 k-points, 160-point k-mesh for the field's response in a reduced basis): 34 min on 16 vCPUs (Intel Xeon).", "pydefect, finite-size charge corrections, 35 runs: 2 to 8 s each on 4 vCPUs (AMD EPYC), summing to 1.7 min.", "Its runs, timed or not, include those on the perfect crystal, and the semilocal search for the defect's structures."]}}